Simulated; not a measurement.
{"formula": "ZnSiO3", "space_group": "R-3", "property": "effective masses", "method": {"name": "r²SCAN without spin–orbit coupling or phonons, as the bare bands' conductivity masses, averaged over each edge's carriers at 300 K", "program": "The DFT code and BoltzTraP2 26.3.1"}, "notes": ["A carrier's mass is the harmonic mean over directions.", "The distance to the next band is the least at one k-point, among the states within 0.1 eV of the edge.", "Coordinates of k are in the reciprocal axes of the conventional cell.", "The remaining notes are on the crystal's structure and ground state.", "The gap in r²SCAN is typically 20 to 30% too narrow, by our tests."], "caution": "Some of these results are doubtful; see the notes after them.", "structure": {"cell": {"a": 4.748, "c": 13.776}, "sites": [["Zn", "6c", 0, 0, 0.132], ["Si", "6c", 0, 0, 0.3397], ["O", "18f", 0.0091, 0.3815, 0.9281]], "relaxed_in": "r²SCAN", "starting_structure": "a calculated one from the Open Quantum Materials Database"}, "values": {"electron_mass_mₑ": 0.37, "electron_masses_by_direction_mₑ": {"in the ab plane": 0.4, "along c": 0.32}, "electron_density_of_states_mass_mₑ": 0.37, "effective_density_of_conduction_states_at_300_K_per_cm3": 5.6e+18, "conduction_bottom_at": "Γ", "distance_to_the_next_conduction_band_eV": 3.17, "hole_mass_mₑ": 3.4, "hole_masses_by_direction_mₑ": {"in the ab plane": 5.0, "along c": 2.0}, "hole_density_of_states_mass_mₑ": 13, "effective_density_of_valence_states_at_300_K_per_cm3": 1.2e+21, "valence_top_at": "near k = (0.17, 0.07, 0.17)", "distance_to_the_next_valence_band_eV": 0.0}, "ground_state": {"method": "r²SCAN", "program": "dft", "energy_above_hull_meV_per_atom": 115, "magnetic_order": "none"}, "notes_on_the_results": {"notes": ["The remaining notes are on the crystal's structure and ground state.", "Another structure of this formula, a measured one (COD 2106565) in space group C2/c, lies 88 meV per atom below the crystal."], "on_the_method": {"known_error": "We have no test on bands as narrow as its holes', whose masses depend strongly on the functional, and whose real carriers often hop as small polarons, while in our tests the electrons' masses of 12 semiconductors were 8% off HSE06's."}}, "run_times": {"this_property": ["r²SCAN single point with band energies, 2 runs (10 atoms, 100 k-points): 3 s (bands at 1 k-point) and 9 s (bands at 114 k-points) on 4 vCPUs (Intel Xeon).", "r²SCAN single point with band energies, 4 runs (10 atoms, 100 k-points): from 4 s (bands at 263 k-points) to 8 s (bands at 320 k-points) on 16 vCPUs, summing to 23 s.", "BoltzTraP2, band interpolation and Boltzmann transport (10 atoms, 6 bands, 628 irreducible k-points): 18 s on 4 vCPUs (AMD EPYC).", "Together these used 8.1 vCPU-minutes."]}}